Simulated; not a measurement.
{"material": "amorphous Ca₀.₆Al₀.₄O₁.₂ on GaN", "family": "amorphous insulators on GaN and silicon carbide", "design": {"channel": "GaN", "host": "Ca", "guest": "Al", "share": 0.4, "nitrogen": 0}, "what": "one cell of amorphous Ca₀.₆Al₀.₄O₁.₂", "formula": "Al22Ca33O66", "method": "Quenched from the melt with the learned potential PET-MAD, which also gave the vibrations, and relaxed with its cell in r²SCAN (our DFT code). The gap with vibrations is from one snapshot, so its difference from the gap at rest is noisy. A gap is at Γ. It passes over one filled level for every 20 anions, and up to as many empty ones that are spread over fewer than ten atoms. Our DFT code is version 0.2.0, and VASP is version 6.6.1, in our patched build r10. PET-MAD gives forces in two ways, as the gradient of its energy and by a quicker direct prediction, which needn't agree with it. This cell was quenched with the gradient, and the glasses in the method's own check against measurements with the direct forces. The optical permittivity is from r²SCAN in VASP.", "check_against_measurements": {"summary": "Barriers for holes were compared with 18 photoemission values from three groups, mostly of simple oxides on GaN. A change of insulator within one group's values was 0.63 eV off, against 1.03 eV for predicting no change, but among the metal oxides alone it was hardly better than predicting no change. Barriers for electrons failed the same check (1.6 eV off, no better than no change), and oxynitrides, the interface's own dipole and the other properties are unchecked.", "properties": {"barrier for holes": {"bar": "missed, with an error in a change of 0.63 eV, where 0.5 was allowed and predicting no change gives 1.03", "least_change_taken_as_resolved": "0.65 eV"}}, "failed": {"barrier for electrons": "an error in a change of 1.63 eV, against a bar of 0.50 and 1.60 for predicting no change"}}, "known_limit": "Against 12 measured cases on GaN and SiC, ten of this method's conduction edges were within about 0.8 eV, as often high as low. MgO's was about 3 eV too low, and that of an oxide of Al and Ti 1.5 eV too high. So a change in the barrier for electrons between insulators was no better than predicting none.", "caveats": ["By our own rule, a cell is partly crystallised if its cations' strongest Bragg peak is over half a perfect crystal's. Glassy ones have 0.15 to 0.4 of it, and some lie between.", "The hybrid's gaps of these glasses can miss those of real films by about 2 eV either way. Silica's is 9.9 eV against a measured 8.9 (Afanas'ev and Stesmans, 2000), and MgO's barriers on GaN are 2.3 eV for holes and 0.1 for electrons, against a measured 1.2 and 2.8 (Supardan and colleagues, 2019)."], "quench_ps": 13.8, "partly_crystallised": false, "density_g_cm3": 2.828, "optical_permittivity_zz": 2.898, "gap_ev": {"r2scan": 3.67, "hse06": 4.699, "dielectric_dependent_pbe0": 6.292, "dielectric_dependent_pbe0_with_vibrations": 5.986}, "cations": {"Al": {"anions_around": 4.0, "median_bond_angstrom": 1.77}, "Ca": {"anions_around": 5.515, "median_bond_angstrom": 2.369}}, "largest_force_left_ev_angstrom": 0.047, "structure_from_learned_potential": {"lattice_angstrom": [[12.051, 0.0, 0.0], [0.0, 12.051, 0.0], [0.0, 0.0, 12.051]], "sites_fractional": [["O", 0.2447, 0.7293, 0.0651], ["Ca", 0.371, 0.2526, 0.8115], ["O", 0.3652, 0.4996, 0.9686], ["Ca", 0.196, 0.4811, 0.4238], ["Ca", 0.3427, 0.7039, 0.8801], ["Ca", 0.9253, 0.8417, 0.0293], ["Al", 0.2323, 0.4765, 0.9052], ["O", 0.5044, 0.298, 0.9481], ["O", 0.1361, 0.2045, 0.1607], ["O", 0.853, 0.9864, 0.9352], ["Ca", 0.4796, 0.4284, 0.326], ["Al", 0.7747, 0.2979, 0.9905], ["Ca", 0.7654, 0.8817, 0.3651], ["Ca", 0.3977, 0.6386, 0.1348], ["O", 0.7458, 0.4385, 0.9619], ["O", 0.015, 0.7095, 0.212], ["Al", 0.4601, 0.9665, 0.7599], ["O", 0.1453, 0.4454, 0.0127], ["Al", 0.9343, 0.6769, 0.4568], ["Ca", 0.0052, 0.2434, 0.5206], ["O", 0.2549, 0.166, 0.6851], ["Al", 0.0449, 0.1944, 0.2715], ["Al", 0.4478, 0.4019, 0.041], ["Ca", 0.2074, 0.7794, 0.57], ["Al", 0.12, 0.7375, 0.3178], ["O", 0.4907, 0.0865, 0.8407], ["Al", 0.3619, 0.2164, 0.347], ["Ca", 0.8048, 0.2646, 0.3035], ["O", 0.384, 0.7153, 0.5665], ["O", 0.7811, 0.188, 0.4767], ["Ca", 0.5157, 0.0705, 0.4504], ["O", 0.881, 0.5064, 0.2326], ["Al", 0.9937, 0.4646, 0.3098], ["O", 0.573, 0.8746, 0.7371], ["O", 0.5211, 0.4872, 0.1364], ["O", 0.1724, 0.8615, 0.2574], ["O", 0.7334, 0.7108, 0.77], ["Al", 0.3665, 0.6457, 0.4417], ["O", 0.4765, 0.8047, 0.1461], ["O", 0.0819, 0.7685, 0.7064], ["O", 0.3823, 0.3083, 0.1294], ["O", 0.8333, 0.6964, 0.3552], ["Al", 0.0633, 0.6528, 0.7922], ["Ca", 0.5298, 0.8394, 0.5516], ["Ca", 0.9866, 0.9666, 0.3011], ["Ca", 0.0935, 0.612, 0.0592], ["O", 0.9928, 0.3204, 0.3346], ["Ca", 0.616, 0.3968, 0.8141], ["O", 0.1987, 0.9618, 0.5514], ["O", 0.9237, 0.1313, 0.2168], ["O", 0.1433, 0.3767, 0.5679], ["O", 0.2321, 0.3878, 0.7894], ["Ca", 0.2926, 0.1411, 0.085], ["O", 0.0929, 0.1087, 0.376], ["Ca", 0.2079, 0.3723, 0.1677], ["Al", 0.7306, 0.6303, 0.6465], ["Ca", 0.7883, 0.0729, 0.0874], ["O", 0.3347, 0.1462, 0.4749], ["O", 0.8865, 0.3784, 0.57], ["O", 0.8288, 0.0325, 0.6719], ["O", 0.2041, 0.1513, 0.9102], ["O", 0.4505, 0.6607, 0.3238], ["O", 0.424, 0.0039, 0.6242], ["Ca", 0.037, 0.1219, 0.0283], ["Al", 0.1103, 0.39, 0.7091], ["O", 0.6298, 0.6788, 0.5552], ["O", 0.4729, 0.3585, 0.6895], ["O", 0.7011, 0.2233, 0.8797], ["O", 0.9765, 0.6753, 0.9103], ["O", 0.6874, 0.4944, 0.6729], ["O", 0.5079, 0.2451, 0.3632], ["Ca", 0.7079, 0.4708, 0.152], ["O", 0.796, 0.6666, 0.1034], ["O", 0.2942, 0.3424, 0.3494], ["O", 0.2988, 0.961, 0.0587], ["Ca", 0.8871, 0.144, 0.8101], ["Al", 0.5954, 0.7509, 0.8174], ["O", 0.085, 0.9229, 0.0454], ["O", 0.2287, 0.672, 0.3956], ["Al", 0.8804, 0.6534, 0.2209], ["O", 0.3834, 0.505, 0.4814], ["O", 0.6653, 0.9768, 0.4963], ["O", 0.8971, 0.225, 0.9824], ["O", 0.0306, 0.521, 0.7095], ["Ca", 0.7537, 0.9161, 0.7987], ["Al", 0.2939, 0.0629, 0.5899], ["Al", 0.5766, 0.165, 0.9284], ["O", 0.6696, 0.4383, 0.3579], ["Ca", 0.1924, 0.9527, 0.8851], ["Al", 0.9482, 0.503, 0.586], ["Al", 0.788, 0.051, 0.5319], ["Al", 0.2046, 0.8646, 0.1113], ["O", 0.6259, 0.8118, 0.9448], ["O", 0.5022, 0.643, 0.8073], ["O", 0.8227, 0.9099, 0.1844], ["Ca", 0.487, 0.5553, 0.6422], ["Al", 0.4861, 0.8065, 0.2914], ["O", 0.9985, 0.5407, 0.4451], ["O", 0.0385, 0.7751, 0.4385], ["Ca", 0.6563, 0.6243, 0.3845], ["O", 0.7176, 0.2762, 0.1295], ["O", 0.8672, 0.6319, 0.582], ["Ca", 0.8056, 0.609, 0.9203], ["Ca", 0.708, 0.3575, 0.5337], ["O", 0.1191, 0.5078, 0.2545], ["Al", 0.1397, 0.1629, 0.7782], ["Ca", 0.537, 0.2047, 0.1787], ["O", 0.5877, 0.0819, 0.0483], ["O", 0.0404, 0.2639, 0.7386], ["Ca", 0.6726, 0.8048, 0.123], ["Ca", 0.2592, 0.9946, 0.3585], ["O", 0.6275, 0.7892, 0.3067], ["O", 0.8955, 0.9747, 0.4641], ["Ca", 0.332, 0.3261, 0.5673], ["Ca", 0.0111, 0.9398, 0.6204], ["Ca", 0.4715, 0.9304, 0.0069], ["O", 0.3649, 0.8869, 0.8374], ["O", 0.0615, 0.0413, 0.7732], ["O", 0.3702, 0.1091, 0.2518], ["O", 0.1909, 0.6077, 0.8505], ["O", 0.4331, 0.9011, 0.3862]]}, "structure_after_r2scan": {"lattice_angstrom": [[12.273, 0.136, 0.029], [0.136, 11.925, 0.012], [0.029, 0.012, 11.927]], "sites_fractional": [["O", 0.2423, 0.7223, 0.0715], ["Ca", 0.3723, 0.2515, 0.818], ["O", 0.3667, 0.5024, 0.963], ["Ca", 0.1948, 0.4805, 0.42], ["Ca", 0.3497, 0.7026, 0.881], ["Ca", 0.927, 0.8406, 0.0269], ["Al", 0.2362, 0.4814, 0.8986], ["O", 0.5113, 0.2984, 0.9475], ["O", 0.1334, 0.2014, 0.1639], ["O", 0.8525, 0.9852, 0.9335], ["Ca", 0.4827, 0.4315, 0.3353], ["Al", 0.7736, 0.2968, 0.9894], ["Ca", 0.7582, 0.8849, 0.3624], ["Ca", 0.3943, 0.6329, 0.1383], ["O", 0.744, 0.4394, 0.9631], ["O", 0.0126, 0.7139, 0.2134], ["Al", 0.4616, 0.9663, 0.7584], ["O", 0.1493, 0.4485, 0.0049], ["Al", 0.9344, 0.6836, 0.4595], ["Ca", 0.006, 0.2433, 0.5226], ["O", 0.2575, 0.1657, 0.6907], ["Al", 0.0418, 0.1919, 0.2739], ["Al", 0.4431, 0.3989, 0.0367], ["Ca", 0.2075, 0.7792, 0.5717], ["Al", 0.1194, 0.7368, 0.318], ["O", 0.4935, 0.086, 0.8409], ["Al", 0.3602, 0.2197, 0.3457], ["Ca", 0.8075, 0.266, 0.3024], ["O", 0.3838, 0.7159, 0.5674], ["O", 0.7911, 0.1887, 0.4758], ["Ca", 0.5089, 0.0685, 0.4456], ["O", 0.8766, 0.51, 0.2361], ["Al", 0.9903, 0.4664, 0.3109], ["O", 0.5735, 0.8733, 0.7324], ["O", 0.5155, 0.473, 0.1399], ["O", 0.1692, 0.8625, 0.2593], ["O", 0.7349, 0.7088, 0.775], ["Al", 0.365, 0.6441, 0.4431], ["O", 0.4774, 0.7956, 0.1426], ["O", 0.0791, 0.7725, 0.7043], ["O", 0.3703, 0.3003, 0.1098], ["O", 0.8353, 0.7032, 0.3568], ["Al", 0.0673, 0.6555, 0.7907], ["Ca", 0.5272, 0.8385, 0.5493], ["Ca", 0.9844, 0.9617, 0.3046], ["Ca", 0.093, 0.6108, 0.0634], ["O", 0.9909, 0.3208, 0.3354], ["Ca", 0.6123, 0.4041, 0.8182], ["O", 0.2024, 0.9629, 0.5533], ["O", 0.9253, 0.1294, 0.2158], ["O", 0.1432, 0.3771, 0.5654], ["O", 0.2354, 0.3896, 0.7831], ["Ca", 0.2864, 0.1346, 0.0866], ["O", 0.0865, 0.1055, 0.3816], ["Ca", 0.204, 0.37, 0.1626], ["Al", 0.7309, 0.6299, 0.6492], ["Ca", 0.7883, 0.0737, 0.0874], ["O", 0.3307, 0.1512, 0.4754], ["O", 0.8899, 0.3812, 0.5727], ["O", 0.8278, 0.034, 0.6726], ["O", 0.2003, 0.1477, 0.9139], ["O", 0.4526, 0.6545, 0.3266], ["O", 0.4244, 0.0053, 0.622], ["Ca", 0.0349, 0.1206, 0.031], ["Al", 0.112, 0.3915, 0.7081], ["O", 0.6306, 0.6793, 0.5577], ["O", 0.4709, 0.3627, 0.6967], ["O", 0.7032, 0.2199, 0.8795], ["O", 0.9833, 0.6743, 0.9113], ["O", 0.689, 0.4928, 0.6735], ["O", 0.5035, 0.2448, 0.3599], ["Ca", 0.7032, 0.4698, 0.1525], ["O", 0.8011, 0.6719, 0.0989], ["O", 0.2966, 0.3494, 0.3379], ["O", 0.2961, 0.9533, 0.0585], ["Ca", 0.8906, 0.1429, 0.8101], ["Al", 0.5981, 0.7519, 0.8188], ["O", 0.0848, 0.9205, 0.0433], ["O", 0.2303, 0.6706, 0.3933], ["Al", 0.8801, 0.6586, 0.2205], ["O", 0.3793, 0.5029, 0.4872], ["O", 0.663, 0.9857, 0.4934], ["O", 0.8965, 0.2257, 0.9817], ["O", 0.0326, 0.5242, 0.7097], ["Ca", 0.7479, 0.9217, 0.7995], ["Al", 0.2944, 0.0644, 0.5909], ["Al", 0.5805, 0.1632, 0.9273], ["O", 0.6707, 0.436, 0.3602], ["Ca", 0.1929, 0.9496, 0.8834], ["Al", 0.9495, 0.5061, 0.587], ["Al", 0.7875, 0.0506, 0.5314], ["Al", 0.2015, 0.8611, 0.1121], ["O", 0.6225, 0.822, 0.9433], ["O", 0.5097, 0.642, 0.8105], ["O", 0.8192, 0.9103, 0.1839], ["Ca", 0.4894, 0.5566, 0.6425], ["Al", 0.4874, 0.7998, 0.2893], ["O", 0.9977, 0.5442, 0.4457], ["O", 0.0413, 0.7754, 0.4409], ["Ca", 0.6677, 0.6229, 0.3881], ["O", 0.7179, 0.2749, 0.1297], ["O", 0.8653, 0.635, 0.5838], ["Ca", 0.8178, 0.603, 0.9184], ["Ca", 0.717, 0.356, 0.5376], ["O", 0.1121, 0.5082, 0.2511], ["Al", 0.1406, 0.163, 0.7802], ["Ca", 0.5326, 0.2107, 0.1734], ["O", 0.5893, 0.0803, 0.0499], ["O", 0.0438, 0.2668, 0.7399], ["Ca", 0.673, 0.8079, 0.1192], ["Ca", 0.2571, 0.9955, 0.3588], ["O", 0.6271, 0.7846, 0.3047], ["O", 0.8895, 0.9637, 0.4655], ["Ca", 0.331, 0.3316, 0.5781], ["Ca", 0.0102, 0.9391, 0.6211], ["Ca", 0.4692, 0.9313, 0.0085], ["O", 0.3679, 0.8876, 0.8365], ["O", 0.0627, 0.0425, 0.7724], ["O", 0.3685, 0.1086, 0.2528], ["O", 0.1986, 0.6143, 0.8405], ["O", 0.4337, 0.8983, 0.3826]]}, "run_times": ["r²SCAN and HSE06 on the channel's crystal in our DFT code (4 atoms): 11 s on 16 vCPUs (Intel Xeon).", "melt and quench of the insulator on the channel with PET-MAD, 10 runs (298 atoms): 1,036 to 2,084 s each on 16 vCPUs (AMD EPYC, Intel Xeon).", "r²SCAN relaxation of the stack in our DFT code, 10 runs (388 atoms): 437 to 1,023 s each on 16 vCPUs (Intel Xeon).", "melt, quench and vibrations of the glass with PET-MAD, on its energy's gradient, 6 runs (121 atoms): 2,101 to 5,324 s each on 4 vCPUs (AMD EPYC, Intel Xeon).", "r²SCAN relaxation of the glass in our DFT code, 6 runs (121 atoms): 118 to 195 s each on 16 vCPUs (AMD EPYC, Intel Xeon).", "levels of the glass in our DFT code, once with HSE06 and twice with dielectric-dependent PBE0, 6 runs (121 atoms): 244 to 466 s each on 16 vCPUs (AMD EPYC, Intel Xeon)."]}